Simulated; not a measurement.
{"formula": "Fe14IrGa", "space_group": "Cmmm", "property": "electric field gradients and quadrupole couplings", "method": {"name": "r²SCAN", "program": "dft", "known_error": "These runs use the DFT code's usual PAW data, as the ground state did."}, "notes": ["The gradients are for atoms at rest. Vzz is the tensor's principal value of largest size. A coupling is the size of eQVzz/h, for the isotope's tabulated quadrupole moment Q (Stone, IAEA, INDC(NDS)-0833, 2021). A site's number counts its element's sites in the structure's order.", "Spin–orbit coupling is left out, which can move the gradients at and beside Ir. In our tests it moved some heavy elements' by next to nothing, and Bi's in Bi₂Se₃ by over half.", "The gradients are those of the magnetic state, whose order, uneven filling of the orbitals or slight distortion can give a site a gradient or an asymmetry that the structure's symmetry forbids. Where it makes a site's atoms differ, the largest is given. An NQR line leaves out the hyperfine field of that order, which would split it.", "The remaining notes are on the crystal's structure and ground state.", "r²SCAN puts the magnetic metals Cr, Fe and Co too low in energy beside many of their compounds, so one that has been made can seem unstable, most of all where that element is among its competing phases.", "The magnetic orders were compared without spin–orbit coupling, which is strong on Ir, and can change which is lowest.", "r²SCAN can give a metal moments that are too large, or that the real one lacks, and can choose the wrong order."], "caution": "Some of these results are doubtful; see the notes after them.", "values": {"sites": {"Fe1": {"Vzz_1e21_V_per_m2": -0.78, "asymmetry": 0.84}, "Fe2": {"Vzz_1e21_V_per_m2": 1.16, "asymmetry": 0.62}, "Fe3": {"Vzz_1e21_V_per_m2": null}, "Fe4": {"Vzz_1e21_V_per_m2": 5.97, "asymmetry": 0.1}, "Fe5": {"Vzz_1e21_V_per_m2": 2.02, "asymmetry": 0.32}, "Fe6": {"Vzz_1e21_V_per_m2": 2.94, "asymmetry": 0.06}, "Ir": {"Vzz_1e21_V_per_m2": 15.1, "asymmetry": 0.25, "Vzz_axis": "along a", "isotope": "191Ir", "quadrupole_coupling_size_MHz": 297, "highest_NQR_line_MHz": 150}, "Ga": {"Vzz_1e21_V_per_m2": 2.14, "asymmetry": 0.41, "isotope": "69Ga", "quadrupole_coupling_size_MHz": 8.86, "highest_NQR_line_MHz": 4.55}}}, "structure": {"cell": {"a": 5.816, "b": 8.198, "c": 8.131}, "sites": [["Fe", "2a", 0, 0, 0], ["Fe", "2b", 0.5, 0, 0], ["Fe", "4e", 0.25, 0.25, 0], ["Fe", "4f", 0.25, 0.25, 0.5], ["Fe", "8n", 0, 0.2482, 0.2494], ["Fe", "8o", 0.2506, 0, 0.2424], ["Ir", "2c", 0.5, 0, 0.5], ["Ga", "2d", 0, 0, 0.5]], "relaxed_in": "r²SCAN", "starting_structure": "a calculated one from the Alexandria database"}, "ground_state": {"method": "r²SCAN", "program": "dft", "energy_above_hull_meV_per_atom": 12, "magnetic_order": "ferromagnetic"}, "notes_on_the_results": {"notes": ["In 10²¹ V/m², Vzz comes out as −0.17 (asymmetry 0.13) at Fe3. That isn't given as a value, since it changes much with the k-points.", "By Löwdin's projections in the DFT code, Ir's d orbitals hold 8.10 electrons, and dxy + dx²−y² − (dxz + dyz)/2 − dz² is +0.08, with z along the axis of Vzz. These counts move charge from anions to cations, so they compare only between sites with like neighbours, and to about 0.03 electron. A positive imbalance makes Vzz more positive, but uneven p orbitals, which aren't counted, often outweigh it.", "The gradient at Ir is less sure than the known error says.", "At Fe1, Fe2, Fe4, Fe5, Fe6 and Ga, a coarser mesh of k-points may change the gradient by up to a quarter, or by 0.04 × 10²¹ V/m² where it is small.", "Where the asymmetry is near 1, Vzz's sign and axis say little."]}, "run_times": {"this_property": ["r²SCAN single point with electric field gradients (16 atoms, 968 k-points, spin-polarised): 3.2 min on 16 vCPUs (Intel Xeon).", "r²SCAN single point with electric field gradients on a coarser k-mesh as a check (16 atoms, 500 k-points, spin-polarised): 99 s on 16 vCPUs (Intel Xeon).", "r²SCAN single point (16 atoms, 1,024 k-points, spin-polarised): 3.4 min on 16 vCPUs (AMD EPYC).", "Together these used 2.2 vCPU-hours."]}}